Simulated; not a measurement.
{"material": "Zr₂Pd on AlN(10-10)", "family": "contacts to nitride semiconductors", "design": {"semiconductor": "AlN", "face": "(10-10)", "contact": "Zr2Pd"}, "name": "Zr₂Pd on AlN(10-10)", "semiconductor": "AlN", "semiconductor_face": "(10-10)", "contact": "Zr2Pd", "contact_structure": "relaxed from COD 1522408", "contact_space_group": "I4/mmm", "spin": "none, so any magnetic order is left out", "terminating_element": null, "segregated_element": null, "method": "Periodic cells of alternating semiconductor and contact, each with two interfaces and its own orientation of the contact, which takes the strain. The learned potential PET-MAD chose each cell's endings and arrangement. Our DFT code then relaxed all but the semiconductor's middle in r²SCAN (PAW, 480 eV). A barrier joins r²SCAN's Fermi level to the bulk's HSE06 band edges through the electrostatic potential in that middle, with spin–orbit coupling in the valence edge. It and the interface energy are means of the cell's two interfaces. The interface energy is against the bulk semiconductor and the strained contact, whose strain energy is the learned potential's, at the chemical potentials given, which are in the middle of any range that is left free, and against the pure element for any added atoms. That with no reservoir has each cell at the potentials that favour it least, of those that the two crystals allow. A relaxation has settled once its forces are under 0.12 eV/Å and the next step promises under 0.03 eV, or once they are under 0.35 eV/Å and two steps have gained under 0.03 eV.", "check_against_measurements": {"summary": "This method failed its comparison with measurements on such contacts. Against published electron barriers of 13 contacts on GaN and AlN, it was 1.16 eV off (root mean square), though studies of n-type and p-type layers differ by more than that among themselves. Within one study, the difference between two contacts was 1.00 eV off, which is worse than the 0.42 eV of predicting none. AlGaN₂, BN, most compounds and interface energies are unchecked. That comparison came before the search was made to favour stoichiometric faces, and a rerun of most of its cases was still worse than predicting none. The calculated gaps of GaN and AlN are 3.15 and 5.61 eV, against a measured 3.43 (Liu et al., MRS Proceedings) and 6.02 (Physical Review B 82, 075208, 2010). So these values are this method's, and aren't known to be a real contact's.", "properties": {}}, "notes": ["every interface is clean and at 0 K; the search lets the outer 3 to 4 Å of each crystal mix, which for a reactive metal can take up most or all of the contact, as that may be only 11 Å thick", "the search is short and can miss the lowest arrangement, and the barriers have no image lowering or band bending", "the k-mesh is shifted to leave out the zone's centre, so states at a band's very edge aren't sampled; a negative barrier means that the Fermi level lies in the band, and its size is rough", "VASP supplied the band edges' small steps from the k-mesh to the true extrema, and the spin–orbit shift", "in choosing the cells, any more or less N than a stoichiometric face has was priced at whichever end of the semiconductor's range of chemical potentials favours it least"], "caution": "Some of these results are doubtful; see the notes after them.", "electron_barrier_eV": 2.39, "hole_barrier_eV": 3.22, "hse06_band_gap_eV": 5.61, "interface_energy_J_per_m2": 1.11, "interface_energy_with_no_reservoir_J_per_m2": 1.57, "values_are": "means over the cells", "cells_without_a_result": 0, "barrier_standard_error_eV": 0.23, "barrier_standard_error_is": "from the difference between a cell's two interfaces", "chemical_potentials_against_the_elements_eV": {"Al": -1.63, "N": -1.63, "Zr": -0.38, "Pd": -0.75}, "cells": [{"contact_face": "(001)", "contact_strains_percent": [-0.5, -6.8], "area_angstrom2": 61.8, "formula": "Al76N76Pd21Zr33", "electron_barrier_eV": 2.22, "hole_barrier_eV": 3.38, "interface_energy_J_per_m2": 1.18, "rough_electron_barriers_at_the_semiconductors_upper_and_lower_faces_from_the_field_in_its_middle_eV": [1.9, 2.55], "k_mesh": [4, 4, 1], "largest_force_eV_per_angstrom": 0.061, "relaxation_settled": true, "thickest_mixed_layer_angstrom": 0.0, "contact_atoms": 54, "contact_atoms_over_3.6_angstrom_from_the_semiconductors": 38, "structure_from_the_learned_potential": {"lattice_angstrom": [[6.212, 0.0, 0.0], [0.0, 9.947, 0.0], [1.556, -1.808, 42.768]], "species": ["Pd", "Pd", "Pd", "Pd", "Pd", "Pd", "Zr", "Pd", "Zr", "Zr", "Zr", "Zr", "N", "N", "Al", "Al", "N", "N", "Al", "Al", "Al", "Al", "N", "N", "Al", "Al", "N", "N", "N", "N", "Al", "Al", "N", "N", "Al", "Al", "Al", "N", "N", "Al", "Al", "Al", "N", "N", "N", "N", "N", "N", "Al", "Al", "Al", "Al", "Al", "N", "Al", "N", "Al", "N", "Al", "N", "Al", "N", "Al", "N", "Al", "N", "Al", "N", "Al", "N", "Al", "N", "Al", "N", "Al", "N", "Al", "N", "Al", "N", "Al", "N", "Al", "N", "Al", "N", "Al", "N", "Al", "N", "Al", "N", "Al", "N", "Al", "N", "Al", "N", "Al", "N", "Al", "N", "Al", "N", "Al", "N", "Al", "N", "Al", "N", "Al", "N", "Al", "N", "Al", "N", "Al", "N", "Al", "N", "Al", "N", "Al", "N", "Al", "N", "Al", "N", "Al", "N", "Al", "N", "Al", "Al", "Al", "Al", "N", "N", "N", "N", "N", "N", "Al", "Al", "Al", "Al", "N", "N", "Al", "Al", "Al", "Al", "N", "N", "N", "N", "N", "N", "Al", "Al", "N", "N", "Al", "Al", "Zr", "Zr", "Zr", "Zr", "Pd", "Pd", "Pd", "Pd", "Pd", "Pd", "Pd", "Pd", "Zr", "Zr", "Zr", "Zr", "Zr", "Zr", "Zr", "Zr", "Zr", "Zr", "Zr", "Zr", "Pd", "Pd", "Pd", "Pd", "Pd", "Pd", "Zr", "Zr", "Zr", "Zr", "Zr", "Zr", "Zr", "Zr", "Zr", "Zr", "Zr", "Zr"], "cartesian_positions_angstrom": [[-0.018, 9.833, -16.619], [3.115, 9.83, -16.616], [6.152, 6.002, -16.548], [3.157, 6.007, -16.548], [3.017, 2.953, -16.017], [0.086, 2.952, -16.017], [4.663, 7.971, -15.4], [1.554, 7.848, -14.99], [4.657, 1.224, -14.478], [1.551, 4.972, -14.389], [4.656, 4.796, -14.325], [1.552, 0.553, -14.319], [3.146, 0.829, -13.04], [6.168, 0.828, -13.04], [3.151, 7.272, -13.066], [6.166, 7.273, -13.066], [3.091, 5.297, -12.964], [0.01, 5.294, -12.964], [0.116, 2.796, -12.912], [2.99, 2.795, -12.912], [3.118, 9.978, -11.303], [6.197, 9.978, -11.302], [3.104, 8.046, -11.328], [-0.0, 8.046, -11.327], [3.101, 4.964, -11.109], [0.002, 4.963, -11.109], [3.097, 3.095, -11.073], [0.006, 3.094, -11.073], [1.552, 0.564, -10.372], [4.657, 0.566, -10.36], [4.658, 7.489, -10.352], [1.552, 7.494, -10.353], [4.657, 5.598, -10.292], [1.551, 5.603, -10.286], [4.657, 2.462, -10.263], [1.552, 2.459, -10.238], [1.552, 9.949, -8.537], [1.552, 8.059, -8.562], [4.658, 8.058, -8.563], [4.658, 9.95, -8.533], [4.658, 4.983, -8.484], [1.552, 4.986, -8.482], [4.658, 3.08, -8.493], [1.552, 3.082, -8.48], [-0.0, 0.593, -7.642], [3.104, 0.593, -7.642], [3.106, 5.578, -7.615], [6.21, 5.578, -7.615], [3.105, 7.475, -7.634], [-0.001, 7.475, -7.634], [6.209, 2.492, -7.596], [3.107, 2.492, -7.596], [3.106, 0.012, -5.829], [3.106, 8.061, -5.844], [3.106, 4.988, -5.815], [3.106, 3.088, -5.821], [6.212, 0.012, -5.829], [6.212, 8.061, -5.844], [6.212, 4.988, -5.815], [6.211, 3.088, -5.821], [1.553, 7.475, -4.931], [1.553, 5.576, -4.931], [1.553, 2.501, -4.931], [1.553, 0.602, -4.931], [4.659, 7.475, -4.931], [4.659, 5.576, -4.931], [4.659, 2.501, -4.931], [4.659, 0.602, -4.931], [4.659, 0.014, -3.138], [4.659, 8.062, -3.138], [4.659, 4.988, -3.138], [4.659, 3.089, -3.138], [1.553, 0.014, -3.138], [1.553, 8.062, -3.138], [1.553, 4.988, -3.138], [1.553, 3.089, -3.138], [3.106, 7.475, -2.242], [3.106, 5.576, -2.242], [3.106, 2.501, -2.242], [3.106, 0.602, -2.242], [6.212, 7.475, -2.242], [6.212, 5.576, -2.242], [6.212, 2.501, -2.242], [6.212, 0.602, -2.242], [6.212, 0.014, -0.448], [6.212, 8.062, -0.448], [6.212, 4.988, -0.448], [6.212, 3.089, -0.448], [3.106, 0.014, -0.448], [3.106, 8.062, -0.448], [3.106, 4.988, -0.448], [3.106, 3.089, -0.448], [4.659, 7.475, 0.448], [4.659, 5.576, 0.448], [4.659, 2.501, 0.448], [4.659, 0.602, 0.448], [1.553, 7.475, 0.448], [1.553, 5.576, 0.448], [1.553, 2.501, 0.448], [1.553, 0.602, 0.448], [1.553, 0.014, 2.242], [1.553, 8.062, 2.242], [1.553, 4.988, 2.242], [1.553, 3.089, 2.242], [4.659, 0.014, 2.242], [4.659, 8.062, 2.242], [4.659, 4.988, 2.242], [4.659, 3.089, 2.242], [6.212, 7.475, 3.138], [6.212, 5.576, 3.138], [6.212, 2.501, 3.138], [6.212, 0.602, 3.138], [3.106, 7.475, 3.138], [3.106, 5.576, 3.138], [3.106, 2.501, 3.138], [3.106, 0.602, 3.138], [3.106, 0.014, 4.931], [3.106, 8.062, 4.931], [3.106, 4.988, 4.931], [3.106, 3.089, 4.931], [6.212, 0.014, 4.931], [6.212, 8.062, 4.931], [6.212, 4.988, 4.931], [6.212, 3.089, 4.931], [1.553, 7.471, 5.818], [1.553, 5.575, 5.848], [1.553, 2.505, 5.819], [1.553, 0.604, 5.826], [4.659, 7.471, 5.818], [4.658, 5.575, 5.848], [4.659, 2.505, 5.819], [4.658, 0.604, 5.826], [4.66, 9.951, 7.58], [1.554, 9.952, 7.58], [4.66, 4.978, 7.62], [1.554, 4.979, 7.62], [4.66, 3.089, 7.643], [1.554, 3.089, 7.643], [1.554, 8.054, 7.645], [4.66, 8.053, 7.645], [6.212, 0.606, 8.479], [3.106, 0.606, 8.478], [3.108, 2.502, 8.522], [0.002, 2.502, 8.523], [0.001, 7.455, 8.52], [3.107, 7.454, 8.52], [6.212, 5.56, 8.557], [3.106, 5.559, 8.557], [0.002, 9.964, 10.205], [3.108, 9.964, 10.205], [0.002, 4.932, 10.308], [3.108, 4.932, 10.308], [3.109, 8.075, 10.352], [0.003, 8.075, 10.352], [0.003, 3.041, 10.372], [3.108, 3.041, 10.371], [4.66, 0.51, 11.248], [1.554, 0.51, 11.248], [1.556, 7.537, 11.284], [4.662, 7.537, 11.284], [1.554, 5.584, 11.299], [4.66, 5.584, 11.299], [4.661, 2.466, 11.387], [1.556, 2.466, 11.387], [3.111, 9.916, 12.994], [0.005, 9.917, 12.996], [3.109, 5.678, 13.106], [0.003, 5.675, 13.106], [3.104, 2.824, 13.54], [6.21, 2.825, 13.541], [1.555, 7.827, 14.141], [4.664, 7.827, 14.141], [1.559, 0.912, 15.042], [4.656, 0.912, 15.042], [4.654, 4.656, 15.101], [1.56, 4.656, 15.101], [-0.001, 6.294, 16.634], [0.002, 2.774, 16.502], [0.0, 9.261, 16.64], [3.105, 6.287, 16.662], [3.108, 2.774, 16.519], [3.106, 9.258, 16.652], [4.665, 7.747, 18.922], [4.673, 4.457, 18.676], [4.668, 1.14, 18.702], [1.545, 7.747, 18.922], [1.543, 4.457, 18.676], [1.547, 1.14, 18.702], [3.106, 9.512, 20.56], [3.106, 5.946, 20.553], [3.107, 2.863, 20.474], [-0.0, 9.494, 20.604], [0.001, 5.953, 20.652], [0.002, 2.872, 20.519], [4.627, 7.756, 22.376], [4.631, 4.39, 22.439], [4.647, 1.186, 22.294], [1.583, 7.756, 22.375], [1.58, 4.388, 22.439], [1.564, 1.185, 22.295], [3.107, 9.564, 24.514], [3.104, 6.091, 24.723], [3.106, 2.66, 24.607], [-0.001, 9.536, 24.453], [-0.003, 6.092, 24.374], [-0.001, 2.616, 24.58]]}, "structure_relaxed_in_r2scan": {"lattice_angstrom": [[6.212, 0.0, 0.0], [0.0, 9.947, 0.0], [1.555, -1.776, 42.869]], "species": ["Pd", "Pd", "Pd", "Pd", "Pd", "Pd", "Zr", "Pd", "Zr", "Zr", "Zr", "Zr", "N", "N", "Al", "Al", "N", "N", "Al", "Al", "Al", "Al", "N", "N", "Al", "Al", "N", "N", "N", "N", "Al", "Al", "N", "N", "Al", "Al", "Al", "N", "N", "Al", "Al", "Al", "N", "N", "N", "N", "N", "N", "Al", "Al", "Al", "Al", "Al", "N", "Al", "N", "Al", "N", "Al", "N", "Al", "N", "Al", "N", "Al", "N", "Al", "N", "Al", "N", "Al", "N", "Al", "N", "Al", "N", "Al", "N", "Al", "N", "Al", "N", "Al", "N", "Al", "N", "Al", "N", "Al", "N", "Al", "N", "Al", "N", "Al", "N", "Al", "N", "Al", "N", "Al", "N", "Al", "N", "Al", "N", "Al", "N", "Al", "N", "Al", "N", "Al", "N", "Al", "N", "Al", "N", "Al", "N", "Al", "N", "Al", "N", "Al", "N", "Al", "N", "Al", "N", "Al", "N", "Al", "Al", "Al", "Al", "N", "N", "N", "N", "N", "N", "Al", "Al", "Al", "Al", "N", "N", "Al", "Al", "Al", "Al", "N", "N", "N", "N", "N", "N", "Al", "Al", "N", "N", "Al", "Al", "Zr", "Zr", "Zr", "Zr", "Pd", "Pd", "Pd", "Pd", "Pd", "Pd", "Pd", "Pd", "Zr", "Zr", "Zr", "Zr", "Zr", "Zr", "Zr", "Zr", "Zr", "Zr", "Zr", "Zr", "Pd", "Pd", "Pd", "Pd", "Pd", "Pd", "Zr", "Zr", "Zr", "Zr", "Zr", "Zr", "Zr", "Zr", "Zr", "Zr", "Zr", "Zr"], "cartesian_positions_angstrom": [[-0.031, 9.838, -16.617], [3.134, 9.838, -16.617], [6.235, 5.93, -16.524], [3.081, 5.93, -16.525], [3.005, 2.913, -15.99], [0.099, 2.913, -15.99], [4.658, 7.885, -15.506], [1.552, 7.884, -14.981], [4.658, 1.21, -14.476], [1.552, 4.926, -14.307], [4.658, 4.772, -14.284], [1.552, 0.59, -14.35], [3.141, 0.828, -13.026], [6.175, 0.828, -13.026], [3.157, 7.345, -13.105], [6.159, 7.345, -13.105], [3.116, 5.389, -12.949], [-0.012, 5.389, -12.949], [0.144, 2.761, -12.908], [2.96, 2.761, -12.908], [3.116, 9.982, -11.306], [6.2, 9.982, -11.306], [3.108, 8.062, -11.323], [-0.004, 8.062, -11.323], [3.105, 4.984, -11.126], [0.0, 4.984, -11.126], [3.1, 3.113, -11.075], [0.004, 3.113, -11.075], [1.552, 0.578, -10.358], [4.658, 0.581, -10.346], [4.658, 7.5, -10.366], [1.552, 7.503, -10.375], [4.658, 5.61, -10.281], [1.552, 5.614, -10.282], [4.658, 2.476, -10.275], [1.552, 2.476, -10.249], [1.552, 9.956, -8.55], [1.552, 8.066, -8.56], [4.658, 8.067, -8.556], [4.658, 9.958, -8.544], [4.658, 4.991, -8.498], [1.553, 4.995, -8.499], [4.658, 3.088, -8.487], [1.553, 3.091, -8.476], [0.0, 0.598, -7.636], [3.104, 0.598, -7.636], [3.106, 5.583, -7.612], [6.211, 5.583, -7.612], [3.105, 7.48, -7.644], [-0.0, 7.48, -7.644], [6.21, 2.498, -7.603], [3.108, 2.498, -7.603], [3.106, 0.013, -5.838], [3.106, 8.063, -5.84], [3.106, 4.99, -5.825], [3.106, 3.091, -5.816], [6.212, 0.013, -5.838], [6.212, 8.063, -5.84], [6.212, 4.99, -5.825], [6.211, 3.091, -5.817], [1.553, 7.475, -4.931], [1.553, 5.576, -4.931], [1.553, 2.501, -4.931], [1.553, 0.602, -4.931], [4.659, 7.475, -4.931], [4.659, 5.576, -4.931], [4.659, 2.501, -4.931], [4.659, 0.602, -4.931], [4.659, 0.014, -3.138], [4.659, 8.062, -3.138], [4.659, 4.988, -3.138], [4.659, 3.089, -3.138], [1.553, 0.014, -3.138], [1.553, 8.062, -3.138], [1.553, 4.988, -3.138], [1.553, 3.089, -3.138], [3.106, 7.475, -2.242], [3.106, 5.576, -2.242], [3.106, 2.501, -2.242], [3.106, 0.602, -2.242], [6.212, 7.475, -2.242], [6.212, 5.576, -2.242], [6.212, 2.501, -2.242], [6.212, 0.602, -2.242], [6.212, 0.014, -0.448], [6.212, 8.062, -0.448], [6.212, 4.988, -0.448], [6.212, 3.089, -0.448], [3.106, 0.014, -0.448], [3.106, 8.062, -0.448], [3.106, 4.988, -0.448], [3.106, 3.089, -0.448], [4.659, 7.475, 0.448], [4.659, 5.576, 0.448], [4.659, 2.501, 0.448], [4.659, 0.602, 0.448], [1.553, 7.475, 0.448], [1.553, 5.576, 0.448], [1.553, 2.501, 0.448], [1.553, 0.602, 0.448], [1.553, 0.014, 2.242], [1.553, 8.062, 2.242], [1.553, 4.988, 2.242], [1.553, 3.089, 2.242], [4.659, 0.014, 2.242], [4.659, 8.062, 2.242], [4.659, 4.988, 2.242], [4.659, 3.089, 2.242], [6.212, 7.475, 3.138], [6.212, 5.576, 3.138], [6.212, 2.501, 3.138], [6.212, 0.602, 3.138], [3.106, 7.475, 3.138], [3.106, 5.576, 3.138], [3.106, 2.501, 3.138], [3.106, 0.602, 3.138], [3.106, 0.014, 4.931], [3.106, 8.062, 4.931], [3.106, 4.988, 4.931], [3.106, 3.089, 4.931], [6.212, 0.014, 4.931], [6.212, 8.062, 4.931], [6.212, 4.988, 4.931], [6.212, 3.089, 4.931], [1.553, 7.472, 5.831], [1.553, 5.576, 5.838], [1.553, 2.505, 5.831], [1.553, 0.604, 5.821], [4.659, 7.472, 5.831], [4.659, 5.576, 5.838], [4.659, 2.505, 5.831], [4.659, 0.604, 5.821], [4.659, 9.956, 7.595], [1.553, 9.956, 7.595], [4.659, 4.983, 7.628], [1.553, 4.983, 7.628], [4.659, 3.091, 7.629], [1.553, 3.091, 7.629], [1.553, 8.057, 7.638], [4.659, 8.057, 7.638], [6.212, 0.61, 8.475], [3.106, 0.61, 8.475], [3.106, 2.511, 8.54], [-0.0, 2.511, 8.54], [-0.0, 7.463, 8.542], [3.106, 7.464, 8.543], [6.212, 5.569, 8.538], [3.106, 5.57, 8.539], [-0.0, 9.981, 10.222], [3.106, 9.984, 10.224], [-0.0, 4.938, 10.31], [3.106, 4.937, 10.31], [3.106, 8.091, 10.341], [0.0, 8.088, 10.339], [-0.0, 3.056, 10.341], [3.106, 3.056, 10.342], [4.66, 0.536, 11.236], [1.552, 0.536, 11.236], [1.552, 7.546, 11.298], [4.66, 7.546, 11.298], [1.553, 5.596, 11.267], [4.658, 5.596, 11.267], [4.659, 2.49, 11.411], [1.553, 2.49, 11.411], [3.106, 9.933, 13.019], [0.0, 9.955, 13.015], [3.106, 5.625, 13.122], [0.0, 5.595, 13.128], [3.106, 2.842, 13.541], [6.212, 2.842, 13.551], [1.544, 7.826, 14.018], [4.669, 7.826, 14.018], [1.562, 0.956, 15.065], [4.65, 0.956, 15.065], [4.642, 4.617, 15.174], [1.571, 4.617, 15.174], [0.0, 6.348, 16.608], [0.0, 2.78, 16.614], [0.0, 9.32, 16.68], [3.106, 6.346, 16.65], [3.106, 2.781, 16.644], [3.106, 9.319, 16.714], [4.674, 7.769, 18.92], [4.673, 4.523, 18.677], [4.671, 1.144, 18.785], [1.539, 7.769, 18.92], [1.54, 4.523, 18.677], [1.542, 1.144, 18.785], [3.106, 9.447, 20.687], [3.107, 5.977, 20.645], [3.106, 2.944, 20.464], [0.001, 9.41, 20.755], [0.001, 5.99, 20.764], [0.0, 2.959, 20.5], [4.629, 7.731, 22.477], [4.634, 4.406, 22.559], [4.659, 1.219, 22.36], [1.584, 7.731, 22.477], [1.58, 4.407, 22.559], [1.554, 1.219, 22.36], [3.107, 9.54, 24.536], [3.106, 6.109, 24.84], [3.107, 2.635, 24.645], [0.001, 9.541, 24.505], [0.001, 6.092, 24.497], [0.001, 2.62, 24.708]]}}, {"contact_face": "(001)", "contact_strains_percent": [5.5, -1.2], "area_angstrom2": 46.3, "formula": "Al53N54Pd13Zr23", "electron_barrier_eV": 2.55, "hole_barrier_eV": 3.06, "interface_energy_J_per_m2": 1.04, "rough_electron_barriers_at_the_semiconductors_upper_and_lower_faces_from_the_field_in_its_middle_eV": [2.22, 2.88], "k_mesh": [6, 4, 1], "largest_force_eV_per_angstrom": 0.094, "relaxation_settled": true, "thickest_mixed_layer_angstrom": 2.3, "contact_atoms": 36, "contact_atoms_over_3.6_angstrom_from_the_semiconductors": 21, "structure_from_the_learned_potential": {"lattice_angstrom": [[0.0, 4.974, 0.0], [-9.318, 0.0, 0.0], [-1.762, 1.12, 39.992]], "species": ["Zr", "Zr", "Zr", "Zr", "Pd", "Pd", "Pd", "Pd", "Pd", "Zr", "Zr", "Zr", "Al", "Al", "N", "Al", "N", "N", "N", "Al", "N", "N", "Al", "Al", "Al", "N", "N", "Al", "N", "Al", "N", "N", "N", "Al", "Al", "Al", "Al", "N", "Al", "N", "Al", "N", "Al", "N", "Al", "N", "Al", "N", "Al", "N", "Al", "N", "Al", "N", "Al", "N", "Al", "N", "Al", "N", "Al", "N", "Al", "N", "Al", "N", "Al", "N", "Al", "N", "Al", "N", "Al", "N", "Al", "N", "Al", "N", "Al", "N", "Al", "N", "Al", "N", "Al", "N", "Al", "N", "Al", "N", "Al", "N", "Al", "N", "Al", "N", "Al", "Al", "Al", "N", "N", "N", "N", "Al", "Al", "N", "Al", "N", "Al", "Al", "N", "N", "N", "Al", "N", "N", "Al", "N", "Zr", "Zr", "Zr", "Zr", "Al", "Pd", "Pd", "Pd", "Pd", "Zr", "Zr", "Zr", "Zr", "Zr", "Zr", "Zr", "Zr", "Pd", "Pd", "Pd", "Pd", "Zr", "Zr", "Zr", "Zr"], "cartesian_positions_angstrom": [[-7.635, 2.667, -16.447], [-0.143, 0.177, -16.163], [-2.05, 2.664, -16.138], [-5.908, 0.17, -15.9], [-3.166, 0.148, -15.729], [-4.727, 2.644, -15.504], [-7.77, 0.318, -13.828], [-1.461, 0.378, -13.595], [-4.713, 0.42, -13.429], [-0.004, 2.794, -13.365], [-6.275, 2.787, -13.279], [-3.055, 2.834, -13.222], [-0.028, 5.011, -11.305], [-6.194, 5.014, -11.254], [-9.318, 3.083, -11.258], [-3.099, 0.058, -11.225], [-6.221, 3.094, -11.201], [-3.102, 3.107, -11.165], [-7.776, 0.599, -10.364], [-7.778, 2.493, -10.318], [-1.543, 0.61, -10.305], [-4.657, 0.614, -10.296], [-1.535, 2.499, -10.298], [-4.666, 2.502, -10.289], [-7.77, 4.98, -8.529], [-7.771, 3.081, -8.542], [-1.548, 3.086, -8.524], [-1.549, 4.981, -8.499], [-4.662, 3.088, -8.517], [-4.66, 4.982, -8.491], [-6.223, 0.599, -7.634], [-9.312, 0.6, -7.63], [-3.104, 0.6, -7.623], [-6.218, 2.496, -7.617], [-3.104, 2.497, -7.613], [-9.316, 2.496, -7.614], [-6.214, 0.014, -5.823], [-6.214, 3.088, -5.837], [-3.105, 0.013, -5.817], [-3.105, 3.089, -5.834], [0.002, 0.014, -5.822], [0.001, 3.088, -5.836], [-7.765, 2.501, -4.931], [-7.765, 0.602, -4.931], [-4.659, 2.501, -4.931], [-4.659, 0.602, -4.931], [-1.553, 2.501, -4.931], [-1.553, 0.602, -4.931], [-4.659, 0.014, -3.138], [-4.659, 3.089, -3.138], [-1.553, 0.014, -3.138], [-1.553, 3.089, -3.138], [-7.765, 0.014, -3.138], [-7.765, 3.089, -3.138], [-6.212, 2.501, -2.242], [-6.212, 0.602, -2.242], [-3.106, 2.501, -2.242], [-3.106, 0.602, -2.242], [0.0, 2.501, -2.242], [0.0, 0.602, -2.242], [-3.106, 0.014, -0.448], [-3.106, 3.089, -0.448], [0.0, 0.014, -0.448], [0.0, 3.089, -0.448], [-6.212, 0.014, -0.448], [-6.212, 3.089, -0.448], [-4.659, 2.501, 0.448], [-4.659, 0.602, 0.448], [-1.553, 2.501, 0.448], [-1.553, 0.602, 0.448], [-7.765, 2.501, 0.448], [-7.765, 0.602, 0.448], [-1.553, 0.014, 2.242], [-1.553, 3.089, 2.242], [-7.765, 0.014, 2.242], [-7.765, 3.089, 2.242], [-4.659, 0.014, 2.242], [-4.659, 3.089, 2.242], [-3.106, 2.501, 3.138], [-3.106, 0.602, 3.138], [0.0, 2.501, 3.138], [0.0, 0.602, 3.138], [-6.212, 2.501, 3.138], [-6.212, 0.602, 3.138], [0.0, 0.014, 4.931], [0.0, 3.089, 4.931], [-6.212, 0.014, 4.931], [-6.212, 3.089, 4.931], [-3.106, 0.014, 4.931], [-3.106, 3.089, 4.931], [-1.555, 2.5, 5.81], [-1.552, 0.603, 5.845], [-7.764, 2.501, 5.82], [-7.764, 0.6, 5.855], [-4.657, 2.5, 5.808], [-4.66, 0.605, 5.83], [-4.654, 4.977, 7.587], [-1.547, 4.984, 7.617], [-7.767, 4.98, 7.63], [-1.562, 3.089, 7.619], [-4.656, 3.087, 7.624], [-7.76, 3.082, 7.652], [-3.123, 0.606, 8.516], [-0.021, 2.494, 8.492], [-6.19, 2.485, 8.502], [-6.188, 0.592, 8.53], [-3.11, 2.501, 8.506], [-9.315, 0.599, 8.565], [-3.127, 4.994, 10.261], [-6.138, 4.98, 10.28], [-0.108, 3.111, 10.289], [-3.101, 3.102, 10.323], [-6.13, 3.074, 10.33], [-0.032, 5.005, 10.36], [-1.615, 0.626, 11.206], [-7.681, 0.453, 11.27], [-1.587, 2.535, 11.318], [-4.635, 0.457, 11.437], [-7.803, 2.562, 11.45], [-4.566, 2.63, 11.78], [-2.53, 0.286, 13.131], [-6.408, 0.243, 13.206], [-9.206, 3.757, 13.734], [-2.195, 2.821, 13.914], [-6.833, 2.835, 14.088], [-9.154, 1.185, 14.683], [-4.492, 1.377, 14.801], [-4.478, 3.778, 15.999], [-2.086, 1.183, 16.331], [-6.901, 1.135, 16.359], [-9.138, 3.668, 16.494], [-2.277, 3.668, 18.326], [-9.15, 1.225, 18.383], [-6.701, 3.634, 18.372], [-4.504, 1.237, 18.186], [-4.556, 3.988, 20.208], [-2.257, 1.149, 19.865], [-9.071, 3.807, 19.933], [-6.752, 1.07, 19.951], [-2.129, 3.751, 21.504], [-9.184, 1.302, 21.522], [-6.874, 3.755, 21.79], [-4.447, 1.385, 21.649]]}, "structure_relaxed_in_r2scan": {"lattice_angstrom": [[0.0, 4.974, 0.0], [-9.318, 0.0, 0.0], [-1.758, 1.118, 39.986]], "species": ["Zr", "Zr", "Zr", "Zr", "Pd", "Pd", "Pd", "Pd", "Pd", "Zr", "Zr", "Zr", "Al", "Al", "N", "Al", "N", "N", "N", "Al", "N", "N", "Al", "Al", "Al", "N", "N", "Al", "N", "Al", "N", "N", "N", "Al", "Al", "Al", "Al", "N", "Al", "N", "Al", "N", "Al", "N", "Al", "N", "Al", "N", "Al", "N", "Al", "N", "Al", "N", "Al", "N", "Al", "N", "Al", "N", "Al", "N", "Al", "N", "Al", "N", "Al", "N", "Al", "N", "Al", "N", "Al", "N", "Al", "N", "Al", "N", "Al", "N", "Al", "N", "Al", "N", "Al", "N", "Al", "N", "Al", "N", "Al", "N", "Al", "N", "Al", "N", "Al", "Al", "Al", "N", "N", "N", "N", "Al", "Al", "N", "Al", "N", "Al", "Al", "N", "N", "N", "Al", "N", "N", "Al", "N", "Zr", "Zr", "Zr", "Zr", "Al", "Pd", "Pd", "Pd", "Pd", "Zr", "Zr", "Zr", "Zr", "Zr", "Zr", "Zr", "Zr", "Pd", "Pd", "Pd", "Pd", "Zr", "Zr", "Zr", "Zr"], "cartesian_positions_angstrom": [[-7.663, 2.69, -16.447], [-0.158, 0.198, -16.239], [-2.09, 2.677, -16.194], [-5.939, 0.21, -15.945], [-3.183, 0.18, -15.726], [-4.724, 2.688, -15.518], [-7.745, 0.347, -13.858], [-1.415, 0.401, -13.625], [-4.704, 0.431, -13.464], [0.032, 2.827, -13.351], [-6.238, 2.815, -13.279], [-2.999, 2.871, -13.229], [-0.023, 5.035, -11.314], [-6.191, 5.038, -11.274], [-9.314, 3.101, -11.24], [-3.112, 0.084, -11.236], [-6.213, 3.11, -11.196], [-3.1, 3.123, -11.172], [-7.772, 0.615, -10.343], [-7.773, 2.505, -10.333], [-1.55, 0.621, -10.294], [-4.66, 0.626, -10.272], [-1.53, 2.507, -10.315], [-4.664, 2.511, -10.306], [-7.768, 4.99, -8.546], [-7.768, 3.09, -8.532], [-1.549, 3.093, -8.519], [-1.549, 4.99, -8.516], [-4.658, 3.095, -8.51], [-4.661, 4.989, -8.502], [-6.222, 0.604, -7.622], [-9.311, 0.604, -7.624], [-3.103, 0.602, -7.613], [-6.217, 2.503, -7.628], [-3.103, 2.501, -7.623], [-9.315, 2.502, -7.626], [-6.215, 0.014, -5.832], [-6.213, 3.088, -5.828], [-3.105, 0.014, -5.827], [-3.105, 3.089, -5.826], [0.002, 0.015, -5.833], [0.001, 3.089, -5.828], [-7.765, 2.501, -4.931], [-7.765, 0.602, -4.931], [-4.659, 2.501, -4.931], [-4.659, 0.602, -4.931], [-1.553, 2.501, -4.931], [-1.553, 0.602, -4.931], [-4.659, 0.014, -3.138], [-4.659, 3.089, -3.138], [-1.553, 0.014, -3.138], [-1.553, 3.089, -3.138], [-7.765, 0.014, -3.138], [-7.765, 3.089, -3.138], [-6.212, 2.501, -2.242], [-6.212, 0.602, -2.242], [-3.106, 2.501, -2.242], [-3.106, 0.602, -2.242], [0.0, 2.501, -2.242], [0.0, 0.602, -2.242], [-3.106, 0.014, -0.448], [-3.106, 3.089, -0.448], [0.0, 0.014, -0.448], [0.0, 3.089, -0.448], [-6.212, 0.014, -0.448], [-6.212, 3.089, -0.448], [-4.659, 2.501, 0.448], [-4.659, 0.602, 0.448], [-1.553, 2.501, 0.448], [-1.553, 0.602, 0.448], [-7.765, 2.501, 0.448], [-7.765, 0.602, 0.448], [-1.553, 0.014, 2.242], [-1.553, 3.089, 2.242], [-7.765, 0.014, 2.242], [-7.765, 3.089, 2.242], [-4.659, 0.014, 2.242], [-4.659, 3.089, 2.242], [-3.106, 2.501, 3.138], [-3.106, 0.602, 3.138], [0.0, 2.501, 3.138], [0.0, 0.602, 3.138], [-6.212, 2.501, 3.138], [-6.212, 0.602, 3.138], [0.0, 0.014, 4.931], [0.0, 3.089, 4.931], [-6.212, 0.014, 4.931], [-6.212, 3.089, 4.931], [-3.106, 0.014, 4.931], [-3.106, 3.089, 4.931], [-1.555, 2.501, 5.827], [-1.552, 0.601, 5.836], [-7.765, 2.503, 5.838], [-7.764, 0.6, 5.845], [-4.658, 2.5, 5.82], [-4.66, 0.605, 5.816], [-4.658, 4.98, 7.593], [-1.551, 4.99, 7.634], [-7.764, 4.988, 7.647], [-1.562, 3.093, 7.615], [-4.658, 3.09, 7.607], [-7.763, 3.087, 7.644], [-3.13, 0.61, 8.5], [-0.021, 2.505, 8.518], [-6.188, 2.493, 8.523], [-6.183, 0.6, 8.521], [-3.118, 2.505, 8.526], [-9.316, 0.608, 8.554], [-3.152, 4.99, 10.266], [-6.119, 4.983, 10.293], [-0.108, 3.129, 10.299], [-3.111, 3.11, 10.285], [-6.145, 3.086, 10.299], [-0.03, 5.024, 10.373], [-1.625, 0.651, 11.172], [-7.679, 0.492, 11.243], [-1.621, 2.562, 11.286], [-4.625, 0.405, 11.472], [-7.765, 2.614, 11.461], [-4.565, 2.767, 11.899], [-2.572, 0.369, 13.074], [-6.402, 0.339, 13.181], [-9.183, 3.842, 13.724], [-2.129, 2.905, 13.882], [-6.847, 2.948, 14.179], [-9.132, 1.238, 14.654], [-4.465, 1.437, 14.787], [-4.47, 3.819, 15.985], [-2.067, 1.213, 16.319], [-6.876, 1.207, 16.354], [-9.135, 3.705, 16.5], [-2.274, 3.695, 18.307], [-9.113, 1.256, 18.4], [-6.676, 3.726, 18.35], [-4.489, 1.265, 18.146], [-4.616, 3.956, 20.208], [-2.244, 1.141, 19.794], [-9.06, 3.828, 19.943], [-6.711, 1.189, 19.987], [-2.139, 3.777, 21.494], [-9.207, 1.327, 21.514], [-6.904, 3.796, 21.778], [-4.367, 1.365, 21.645]]}}], "notes_on_the_results": {"notes": ["in 1 of its 2 cells the two crystals have mixed, so the interface isn't abrupt: the barrier there is that of the mixed layer found, and not of the contact's own crystal and face, and the interface energy includes the heat of that reaction, as far as this thin cell and short search let it go", "the search could add or remove atoms at the chemical potentials given, as if from a reservoir, and the interface energy includes what that gained; had the two crystals been their only source, with pure elements left over, the same cells would give 1.57 J/m², or less if those elements reacted in turn"]}, "run_times": ["structure search with the learned potential PET-MAD, 3 runs (143 to 206 atoms): 811 to 870 s each on 16 vCPUs (AMD EPYC).", "r²SCAN relaxation in our DFT code, 2 runs (143 to 206 atoms): 428 to 548 s each on 16 vCPUs (Intel Xeon).", "r²SCAN single point in our DFT code (206 atoms): 1,815 s on 16 vCPUs (Intel Xeon).", "r²SCAN single point in our DFT code (143 atoms): 226 s on 16 vCPUs (Intel Xeon)."]}